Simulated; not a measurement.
{"title": "InCl(g) → InCl*, on GaP(110)", "sort": "adsorption of a growth species", "process": "epitaxy on GaP from the vapour, or its doping, pretreatment or contamination", "equation": "InCl(g) → InCl*", "surface": "GaP(110): unreconstructed, and the face of cleavage rather than the usual one of growth. It is clean. In the equation, * marks a group on the surface.", "molecules": ["indium monochloride"], "series": [{"series": "adsorption of a growth species, as the reaction changes (crystal: GaP; face: (110); cover: none)", "what_changes": "the reaction", "here": "InCl(g) → InCl*"}, {"series": "adsorption of a growth species, as the crystal changes (reaction: InCl(g) → InCl*; face: (110); cover: none)", "what_changes": "the crystal", "here": "GaP"}, {"series": "adsorption of a growth species, as the face changes (reaction: InCl(g) → InCl*; crystal: GaP; cover: none)", "what_changes": "the face", "here": "(110)"}], "method": {"slab": "The slab has 5 atomic layers, and was built at the bulk's r²SCAN+rVV10 lattice constants. Its lowest layer is held, as is the underside's ending of H. The top's reconstruction and cover were chosen, and weren't tested against others. For this record DFT relaxed all but the 24 held atoms of the slab's 72 (Ga₃₀P₃₀H₁₂), in a periodic cell of 11.53 by 10.87 Å at 90° (1.25 nm²) that is 25 Å high. Any DFT that went into making the slab beforehand, as for its lattice constants, was done in our DFT code, another plane-wave PAW code.", "dft": "Plane-wave PAW DFT in VASP 6.6.1, with a cutoff of 500 eV, a 2×2 mesh of k-points shifted from Γ by 0.5 and 0.5 of a step, Gaussian smearing of 0.02 eV and a dipole correction. Each gas is one molecule in a box, at the same cutoff. The PAW datasets are VASP's Cl_h, Ga_d, H_GW, In_d and P_h, whose projectors are applied in real space on slabs. Structures were converged on r²SCAN+rVV10's own forces, to 0.03 eV/Å unless a doubt says otherwise, by our optimiser, in which a learned potential only chooses the next point. Each energy is then a single point from a fresh start, with its total moment held at a whole number. Where a closed shell on a slab had orbitals that polarise easily, or a narrow gap, a start with opposed moments was tried too, and a triplet if that won, if the gap was narrow or, in r²SCAN+rVV10, if one atom had filled and empty levels close together. A molecule with a small gap was tried at other total moments. Other methods began from r²SCAN+rVV10's moments, and on a slab kept an open shell's total. The lowest state is given, and that search can miss a lower one. The values in HSE06-D3(BJ), rev-vdW-DF2 and RPBE are such single points on r²SCAN+rVV10's structures, and not those methods' own minima or saddles. RPBE has no dispersion term, so can put a state that dispersion binds, as it does a large adsorbed molecule, far too high. Short launches in RPBE start each run, seed its spins, and print the charges of r²SCAN+rVV10's orbitals, which they then hold still. Their energies and forces, of which VASP can warn, aren't used.", "search": "Where a state's sites or forms were searched, that was done with the potential PET-MAD (PET-MAD-S 1.6, learned from r²SCAN without spin), with D3(BJ) added. DFT relaxed the lowest few, and its lowest is given, passing over any that were seen to have split or swapped atoms. A lower form may exist. The potential also began with the molecule inside the surface's bonds, and from the forms that like molecules took on like faces."}, "known_errors": ["This sort of step hasn't been checked against measurements. Where 17 of our saddles' energies from the gas were set against experiments, mostly for small molecules on silicon and metals, r²SCAN+rVV10 was off by 0.38 eV on average (70% of their mean size), and too low in 16. On the same structures the error was 0.30 eV (55%) in rev-vdW-DF2, 0.28 eV (51%) in RPBE. These checks, and any counts of repeated searches, are from calculations in our DFT code, another code. On our DFT code's structures for 81 cases, VASP's barriers and energies differed from that code's by a mean 0.016 eV in r²SCAN+rVV10 (1.4% of their mean size), by 0.009 eV or less in HSE06-D3(BJ) and RPBE (under 1%), and by 0.031 eV in rev-vdW-DF2 (3%). In the 38 quickest of 64 cases that were repeated whole, r²SCAN+rVV10's values differed by a median 0.013 eV (1%). But three of those searches ended with another path or site, and had values up to fourfold, or 1.5 eV, apart.", "In our DFT code, a finer k-mesh moved barriers and reaction energies by under 0.01 eV on average (under 1%), and by 0.17 eV at most.", "Energies are electronic ones, extrapolated to no smearing, with no zero-point, thermal or entropy terms and no spin–orbit coupling. They hold for this slab and coverage, and the slab's size wasn't varied for this case."], "values": [{"quantity": "adsorption energy", "definition": "The energy with the molecule in the lowest place that was found, less that of the surface and the molecule apart, so it's negative where it binds. No path from the gas was calculated. Forms in which its metal takes a lattice atom's site, or its ligand passes to the surface, can lie lower, and were passed over.", "eV": {"r²SCAN+rVV10": -1.68, "HSE06-D3(BJ)": -1.78, "rev-vdW-DF2": -1.43, "RPBE": -0.55}, "agreement": "The slab's 3 methods with dispersion agree on the sign, and span 0.35 eV, or 21% of r²SCAN+rVV10's value. RPBE, without dispersion, has the same sign as r²SCAN+rVV10."}], "notes": ["HSE06-D3(BJ)'s exact exchange is on VASP's coarser grid (PRECFOCK = Fast). "], "states": {"about": "All of these are r²SCAN+rVV10's, unless a key names another method. An atom's number is its place in the cell, and a bonded neighbour is any atom within about 1.3 times the sum of the covalent radii, which at a saddle can be a mere contact. A slab's gap and edges are those of the whole thin slab at its k-points, surface states and underside included, so they aren't the material's own. Those points omit Γ, so they can overstate even the slab's gap, and serve only to compare states. Where a molecule has no bound empty level, its LUMO is a state of its box. The dipole is the whole cell's, and is positive where its positive end is on top. Bader's charges are from VASP's smooth valence density, in basins that critic2 found, and in tests lay up to 0.23 e from those of our DFT code (about 6% of Si's, and 10% of H's). ", "each": [{"state": "the surface", "formula": "Ga₃₀P₃₀H₁₂", "forms_relaxed_by_dft": 1, "gap_eV": {"r²SCAN+rVV10": 1.88, "HSE06-D3(BJ)": 2.34}, "band_edges_from_the_vacuum_eV": {"r²SCAN+rVV10": {"highest_filled": -5.79, "lowest_empty": -3.92}, "HSE06-D3(BJ)": {"highest_filled": -6.03, "lowest_empty": -3.69}}, "dipole_e_Å": -0.24}, {"state": "InCl in the gas", "formula": "InCl", "bonded_neighbours_Å": {"In1": "Cl2 2.42", "Cl2": "In1 2.42"}, "bader_charges_e": {"In1": 0.67, "Cl2": -0.67}, "homo_lumo_gap_eV": {"r²SCAN+rVV10": 4.28, "HSE06-D3(BJ)": 4.71}}, {"state": "InCl on the surface", "formula": "Ga₃₀InP₃₀H₁₂Cl", "forms_relaxed_by_dft": 3, "bonded_neighbours_Å": {"In73": "Cl74 2.67, P3 2.74, Ga11 2.89", "Cl74": "Ga12 2.36, In73 2.67"}, "bader_charges_e": {"In73": 0.67, "Cl74": -0.64}, "gap_eV": {"r²SCAN+rVV10": 1.76, "HSE06-D3(BJ)": 2.21}, "band_edges_from_the_vacuum_eV": {"r²SCAN+rVV10": {"highest_filled": -5.58, "lowest_empty": -3.82}, "HSE06-D3(BJ)": {"highest_filled": -5.8, "lowest_empty": -3.59}}, "dipole_e_Å": -0.12, "positions_Å": "P3 7.66 1.25 15.03; Ga11 5.78 -3.12 14.72; Ga12 9.61 -3.01 14.85; In73 6.88 -1.01 16.36; Cl74 9.47 -1.59 16.73"}]}, "run_times": ["relaxations with the learned potential PET-MAD and D3(BJ), 2 runs (74 atoms): 60 to 65 s each on 8 vCPUs (Intel Xeon).", "r²SCAN+rVV10 relaxation in VASP, with the learned potential PET-MAD choosing the steps, 4 runs (72 to 74 atoms): 775 to 1,507 s each on 32 vCPUs (AMD EPYC, Intel Xeon).", "r²SCAN+rVV10 single point in VASP, after a rough start in RPBE, 4 runs (72 to 74 atoms): 425 to 697 s each on 32 vCPUs (AMD EPYC, Intel Xeon).", "rev-vdW-DF2 single point in VASP, after a rough start in RPBE, 2 runs (72 to 74 atoms): 280 to 434 s each on 32 vCPUs (AMD EPYC, Intel Xeon).", "RPBE single point in VASP, after a rough start in RPBE, 2 runs (72 to 74 atoms): 159 to 283 s each on 32 vCPUs (AMD EPYC).", "HSE06-D3(BJ) single point in VASP, after a rough start in RPBE, 2 runs (72 to 74 atoms): 1,335 to 2,362 s each on 32 vCPUs (AMD EPYC).", "r²SCAN+rVV10 relaxation of a molecule in VASP, with the learned potential PET-MAD choosing the steps (2 atoms): 108 s on 8 vCPUs (AMD EPYC).", "r²SCAN+rVV10 single point of a molecule in VASP, after a rough start in RPBE (2 atoms): 108 s on 8 vCPUs (Intel Xeon).", "rev-vdW-DF2 single point of a molecule in VASP, after a rough start in RPBE (2 atoms): 122 s on 8 vCPUs (AMD EPYC).", "RPBE single point of a molecule in VASP, after a rough start in RPBE (2 atoms): 47 s on 8 vCPUs (AMD EPYC).", "HSE06-D3(BJ) single point of a molecule in VASP, after a rough start in RPBE (2 atoms): 26 s on 8 vCPUs (AMD EPYC)."]}